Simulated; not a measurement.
{"formula": "CrV4Se8", "space_group": "F-43m", "property": "orbital make-up of the electronic states", "method": {"name": "r²SCAN, with Löwdin's projections of the states", "program": "our DFT code", "known_error": "In our tests on 61 crystals, our DFT code and VASP agreed within 0.05 eV on a centre and 1 point on a share nine times in ten, but another choice of orbitals often changes a share by 10 to 60% of itself, and typically moves a centre by 0.1 eV, or by 0.3 for an early metal's d and 0.7 for a metal's p."}, "notes": ["Our DFT code projects the states on free atoms' orbitals, made orthogonal by Löwdin's method, and our own script averages over energy, so counts and shares are approximate.", "A shell's centre is the mean energy of the middle 80% of its filled states, over all its element's atoms, and its marks are the means around their 10% and 90% points. Its count includes its share of the bonds, so a formally empty shell has one too.", "Energies are from the Fermi level, and states are counted down to −17 eV. A shell may have gaps between its marks, so its centre is a mean and needn't be a level. Weight in a distant band can pull a mark far out, and the centre too.", "Densities of states are of both spins, and are converged to about 5%, except beside narrow peaks and in dips. Those at the Fermi level are averaged over about 0.1 eV, so beside a steep edge they take in its tail.", "The rest of the states lies in shells that aren't named, such as most elements' outer s, or in no orbital, as between the atoms. Most metals' empty p shells aren't projected on, so their neighbours' counts and shares take in part of that weight.", "These states are calculated without spin–orbit coupling, which would split Se 4p.", "The remaining notes are on the crystal's structure and ground state.", "Without a U, r²SCAN can turn an insulating sulfide or selenide with moments into a metal, as r²SCAN did GaV₄S₈ in our tests, though most such metals had no gap in HSE06 either.", "r²SCAN can give a metal moments that are too large, or that the real one lacks, and can choose the wrong order."], "caution": "The crystal's structure or ground state is in some doubt; see the notes after the results.", "structure": {"cell": {"a": 10.324}, "sites": [["Cr", "4a", 0, 0, 0], ["V", "16e", 0.3898, 0.3898, 0.3898], ["Se", "16e", 0.1361, 0.1361, 0.1361], ["Se", "16e", 0.627, 0.627, 0.627]], "relaxed_in": "r²SCAN", "starting_structure": "a calculated one from the Alexandria database"}, "values": {"filled_shells": {"Cr 3d": {"electrons_per_atom": 4.7, "centre_eV": -1.93, "lower_mark_eV": -4.3, "upper_mark_eV": -0.4}, "V 3d": {"electrons_per_atom": 3.7, "centre_eV": -2.22, "lower_mark_eV": -5.1, "upper_mark_eV": -0.7}, "Se 4p": {"electrons_per_atom": 4.5, "centre_eV": -3.28, "lower_mark_eV": -5.1, "upper_mark_eV": -1.5}}, "states_at_the_fermi_level_per_eV_per_atom": 0.66, "mean_states_per_eV_per_atom_in_ranges_from_the_fermi_level": {"−1.5 to 0 eV": 0.6, "−0.3 to 0 eV": 0.47, "0 to 0.3 eV": 0.68, "0 to 1.5 eV": 0.55}, "shares_at_the_fermi_level_percent": {"V 3d": 54, "Cr 3d": 23, "Se 4p": 18, "the rest": 4}, "states_at_the_fermi_level_per_eV_per_atom_of_its_element": {"Cr 3d": 1.99, "V 3d": 1.17, "Se 4p": 0.2}}, "ground_state": {"method": "r²SCAN", "program": "our DFT code", "energy_above_hull_meV_per_atom": 74, "magnetic_order": "ferromagnetic"}, "notes_on_the_results": {"notes": ["Within 1.5 eV of the Fermi level the density of states, per eV and atom and averaged over about 0.1 eV, is highest (1.23) at −1.15 eV. It stays above half of that from −1.38 to −0.73 eV. Within 1.5 eV of the Fermi level it is lowest (0.030) at −0.50 eV.", "The remaining notes are on the crystal's structure and ground state.", "Another structure of this formula, one from our own calculations in space group C2/m, lies 61 meV per atom below the crystal.", "The Cr and V ions lie on a symmetry axis and, by a rough count from the net moment, may have their d level partly filled, and no run started from a Jahn–Teller distortion that alternates from ion to ion. So r²SCAN could have missed a gap that needs such a distortion, or an order of the orbitals or charges."]}, "run_times": {"this_property": ["Our DFT code, r²SCAN single point with density of states (13 atoms, 6×6×6 k-mesh, 11×11×11 k-mesh for the density of states, spin-polarised): 49 s on 16 vCPUs (AMD EPYC)."]}}